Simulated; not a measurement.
{"material": "amorphous SiO₂/largely crystalline HfO₂ with an oxide layer of Ra", "family": "dipole layers between amorphous silica and largely crystalline hafnia", "design": {"dopant": "Ra", "codopant": null, "share": 50}, "added_cations_1e14_per_cm2": {"Ra": 7.26}, "method": "Learned potentials made this structure. NEP89 quenched the two films, and PET-MAD relaxed them, and then, with every mass set to 25 u, melted the middle of the stack at 5000 K, held it at 3200 K for 4.5 ps, cooled it to 1400 K in 9 ps and then to 100 K, and relaxed it. r²SCAN at 500 eV (PAW, Γ point, dipole correction) then relaxed it for up to 12 steps, towards 0.12 eV/Å. Atoms tagged 0 stayed where the potentials put them, and those tagged 2 moved as one body. The undoped stacks' and crystalline oxides' values were calculated beforehand in the DFT code, with the same PAW files. A threshold shift is the vacuum step of a blank, which is the same stack with a layer of HfO₂, less this stack's.", "check_against_measurements": "This method missed its check: for six elements, differences between mean shifts were 0.32 V off, where 0.25 was allowed and predicting no change gives 0.44. That supports a large change's direction, and not its size. The other quantities are unchecked. No measured shift was compared for Ra.", "limits": "There is no silicon channel, gate metal or fixed charge, and the layer was put at the interface by hand. The potentials have no explicit long-range electrostatics. PET-MAD's energies favour large dipoles more than r²SCAN's do, so it probably exaggerates differences between layers. The slab's free faces can set its gap. The melt's height is fixed by an assumed volume for each oxide, which the added thickness mostly repeats.", "note": "This is one small glass. Its step scatters from glass to glass by 0.6 to 1.2 V, depending on the layer, so only the mean of many is a prediction. A state's shares are as the DFT code divides it among the atoms, and another division would give other shares.", "zero_of_the_shifts": "The blank only adds HfO₂ to HfO₂, which should shift nothing, yet its vacuum step lies 0.26 ± 0.05 V from that of the stack with no layer, for an unknown cause. So the zero of these shifts is unsure by about that much, and those from the blank were mostly more negative than the measured ones.", "threshold_shift_of_all_cells_V": {"mean": -1.057, "standard_error": 0.083, "cells": 127, "mean_from_the_stack_with_no_layer": -0.793}, "r2SCAN": {"vacuum_step_hafnia_less_silica_eV": 0.556, "slab_gap_eV": 2.704, "highest_filled_state_shares": {"Si": 0.0, "O": 0.94, "Hf": 0.02, "Ra": 0.04}, "lowest_empty_state_shares": {"Si": 0.18, "O": 0.7, "Hf": 0.02, "Ra": 0.09}, "threshold_shift_V": -1.517, "largest_force_left_eV_per_angstrom": 0.146, "dopants": {"Ra": {"effective_coordination_number": 5.34, "oxygen_bond_angstrom": 2.732, "share_of_its_oxygens_on_Si": 0.26, "share_of_its_oxygens_on_Hf": 0.87}}, "Si_O_Si_bridges": 44, "oxygens_on_one_Si": 8, "O_O_bonds": 0}, "structure_from_the_learned_potentials": {"cell_angstrom": [10.5, 10.5, 30.0], "elements": "Si O Si O O Si Si O Si O O O O Si O Si O O O O Si O Si O O Si Si Si O O O O Si O O Si O O O Si O O O Si O Si O O O O O O O Si Si O O O O O O O Si Si Si O Si O O Si O O Hf Hf Hf Hf Hf O O O Hf Hf O Hf Hf O O O O O O Hf O O O O O O Hf Hf O Hf O O O O O O Hf O O O Hf O Hf O Hf Hf O O O O O Hf O Hf O O O O O Hf Hf O Hf Hf O O O O O O O O Ra Ra O O O O Ra Ra Ra Ra O O O Ra Ra O", "tags": "1111001010010000000001011110000101010010101000101011001100011111111100112221222221112211211212121111121211121212221211212212121212211221211121221111111111111111", "positions_angstrom": [[7.189, 4.78, 9.012], [4.543, 5.574, 11.531], [0.697, 1.877, 11.243], [2.218, 2.288, 11.675], [0.617, 8.298, 5.707], [5.634, 7.336, 8.387], [5.483, 4.26, 11.46], [6.863, 6.361, 8.837], [7.813, 5.503, 13.236], [8.092, 10.269, 7.783], [0.619, 5.64, 5.842], [4.938, 7.667, 9.8], [3.835, 1.949, 5.217], [0.667, 4.243, 6.673], [4.625, 6.351, 7.561], [8.202, 0.136, 6.189], [4.425, 3.103, 7.458], [7.179, 9.641, 5.377], [0.771, 4.534, 8.271], [8.822, 2.155, 8.417], [4.677, 1.736, 8.296], [6.03, 4.111, 9.941], [8.435, 2.931, 7.05], [2.425, 9.554, 9.863], [9.198, 5.229, 12.381], [3.868, 6.786, 10.689], [7.788, 4.094, 16.102], [1.352, 7.004, 6.303], [7.817, 1.752, 6.066], [5.42, 7.312, 5.215], [9.778, 3.491, 6.35], [2.701, 6.408, 16.189], [3.579, 0.453, 5.86], [9.78, 1.339, 16.124], [2.006, 3.444, 6.24], [3.697, 1.784, 11.265], [9.753, 10.49, 5.708], [1.272, 7.04, 7.936], [1.588, 9.416, 12.402], [5.799, 8.831, 5.781], [6.691, 4.554, 12.513], [2.869, 7.014, 5.754], [7.088, 2.751, 15.569], [7.788, 0.97, 8.832], [6.238, 1.427, 8.62], [0.658, 9.84, 6.204], [8.527, 4.729, 9.894], [2.009, 0.063, 5.65], [0.283, 5.861, 10.393], [0.725, 9.852, 7.814], [7.921, 0.528, 10.364], [10.379, 8.937, 10.137], [3.978, 0.544, 7.438], [3.627, 3.347, 6.062], [2.842, 9.427, 11.407], [0.703, 1.0, 9.906], [5.976, 8.555, 7.374], [4.214, 4.76, 5.463], [7.401, 4.099, 7.573], [3.475, 7.956, 11.749], [0.044, 1.052, 12.497], [3.873, 1.863, 9.69], [9.748, 4.731, 10.921], [1.268, 5.893, 9.079], [0.449, 10.14, 13.296], [4.799, 2.836, 11.92], [0.857, 9.918, 9.407], [3.839, 0.214, 11.793], [4.566, 9.791, 5.299], [4.319, 6.324, 5.959], [10.359, 3.262, 11.149], [2.721, 6.078, 9.809], [6.779, 4.44, 23.253], [9.366, 2.686, 24.352], [4.116, 9.689, 24.344], [0.267, 10.124, 16.505], [9.368, 9.686, 24.349], [8.219, 0.94, 24.777], [5.37, 6.187, 22.768], [2.648, 6.189, 22.964], [1.532, 4.44, 23.255], [3.649, 6.283, 21.002], [7.04, 4.239, 20.903], [2.377, 2.849, 20.59], [9.365, 6.185, 24.351], [5.41, 4.442, 24.728], [1.184, 10.428, 14.673], [4.079, 4.15, 20.781], [0.16, 7.942, 24.718], [6.478, 0.963, 21.192], [1.445, 4.637, 21.053], [1.532, 7.94, 23.248], [4.875, 7.831, 20.984], [8.218, 4.44, 24.779], [0.889, 6.875, 18.441], [0.159, 4.435, 24.725], [9.488, 2.734, 19.063], [9.647, 8.03, 20.097], [4.979, 9.869, 20.62], [8.045, 4.048, 19.08], [6.964, 4.761, 17.334], [6.781, 7.934, 23.249], [6.422, 9.529, 19.43], [2.645, 2.692, 22.968], [7.124, 9.788, 14.921], [6.466, 2.715, 18.845], [4.11, 1.009, 16.947], [0.121, 2.682, 22.769], [8.303, 8.27, 14.95], [7.9, 6.185, 22.958], [10.21, 8.163, 15.901], [5.367, 2.698, 22.768], [6.783, 0.939, 23.25], [2.645, 9.69, 22.956], [2.896, 7.611, 17.727], [5.408, 0.941, 24.716], [0.235, 2.662, 17.34], [5.631, 2.732, 20.632], [8.219, 7.932, 24.777], [3.674, 6.22, 19.026], [7.895, 2.691, 22.963], [2.969, 7.943, 24.775], [1.527, 1.148, 21.115], [4.116, 2.691, 24.354], [7.957, 7.349, 16.672], [1.53, 0.939, 23.25], [9.295, 9.566, 17.884], [2.969, 0.938, 24.775], [0.857, 0.779, 18.075], [0.118, 9.69, 22.764], [5.41, 7.94, 24.721], [9.532, 7.602, 18.002], [2.873, 0.57, 18.378], [2.968, 4.443, 24.785], [4.118, 6.19, 24.354], [0.284, 6.451, 20.44], [5.368, 9.685, 22.761], [9.289, 4.049, 16.737], [4.682, 8.129, 17.027], [1.893, 7.468, 21.068], [0.125, 6.185, 22.771], [4.054, 1.43, 20.05], [0.159, 0.934, 24.723], [7.892, 9.687, 22.967], [3.918, 4.006, 17.018], [6.258, 7.094, 18.736], [2.143, 9.418, 17.031], [8.067, 5.006, 14.729], [3.479, 9.424, 19.307], [9.545, 9.331, 13.447], [9.554, 0.204, 20.447], [6.906, 0.593, 17.39], [8.141, 8.527, 10.814], [7.89, 1.443, 13.46], [7.601, 7.094, 13.362], [2.143, 2.786, 18.649], [1.488, 3.572, 16.12], [0.691, 5.65, 14.983], [4.044, 9.565, 15.072], [9.069, 5.786, 19.175]]}, "structure_after_r2SCAN": {"cell_angstrom": [10.5, 10.5, 30.0], "elements": "Si O Si O O Si Si O Si O O O O Si O Si O O O O Si O Si O O Si Si Si O O O O Si O O Si O O O Si O O O Si O Si O O O O O O O Si Si O O O O O O O Si Si Si O Si O O Si O O Hf Hf Hf Hf Hf O O O Hf Hf O Hf Hf O O O O O O Hf O O O O O O Hf Hf O Hf O O O O O O Hf O O O Hf O Hf O Hf Hf O O O O O Hf O Hf O O O O O Hf Hf O Hf Hf O O O O O O O O Ra Ra O O O O Ra Ra Ra Ra O O O Ra Ra O", "tags": "1111001010010000000001011110000101010010101000101011001100011111111100112221222221112211211212121111121211121212221211212212121212211221211121221111111111111111", "positions_angstrom": [[7.163, 4.774, 9.022], [4.538, 5.6, 11.517], [0.641, 1.88, 11.2], [2.176, 2.252, 11.635], [0.617, 8.298, 5.707], [5.634, 7.336, 8.387], [5.455, 4.263, 11.443], [6.863, 6.361, 8.837], [7.784, 5.453, 13.25], [8.092, 10.269, 7.783], [0.619, 5.64, 5.842], [4.911, 7.684, 9.778], [3.835, 1.949, 5.217], [0.667, 4.243, 6.673], [4.625, 6.351, 7.561], [8.202, 0.136, 6.189], [4.425, 3.103, 7.458], [7.179, 9.641, 5.377], [0.771, 4.534, 8.271], [8.822, 2.155, 8.417], [4.677, 1.736, 8.296], [5.968, 4.112, 9.902], [8.435, 2.931, 7.05], [2.404, 9.585, 9.86], [9.192, 5.216, 12.396], [3.847, 6.808, 10.687], [7.239, 4.168, 16.081], [1.352, 7.004, 6.303], [7.817, 1.752, 6.066], [5.42, 7.312, 5.215], [9.778, 3.491, 6.35], [2.585, 6.707, 16.143], [3.579, 0.453, 5.86], [9.493, 1.476, 16.002], [2.006, 3.444, 6.24], [3.669, 1.783, 11.248], [9.753, 10.49, 5.708], [1.272, 7.04, 7.936], [1.564, 9.517, 12.404], [5.799, 8.831, 5.781], [6.692, 4.525, 12.451], [2.869, 7.014, 5.754], [6.444, 2.93, 15.453], [7.788, 0.97, 8.832], [6.238, 1.427, 8.62], [0.658, 9.84, 6.204], [8.485, 4.702, 9.91], [2.009, 0.063, 5.65], [0.228, 5.884, 10.367], [0.725, 9.852, 7.814], [7.927, 0.535, 10.345], [10.375, 8.888, 10.105], [3.978, 0.544, 7.438], [3.627, 3.347, 6.062], [2.811, 9.461, 11.409], [0.651, 0.999, 9.862], [5.976, 8.555, 7.374], [4.214, 4.76, 5.463], [7.401, 4.099, 7.573], [3.419, 7.974, 11.73], [-0.057, 1.086, 12.428], [3.856, 1.853, 9.668], [9.715, 4.743, 10.927], [1.245, 5.902, 9.094], [0.317, 10.174, 13.232], [4.722, 2.872, 11.895], [0.829, 9.913, 9.416], [3.849, 0.221, 11.776], [4.566, 9.791, 5.299], [4.319, 6.324, 5.959], [10.379, 3.296, 11.061], [2.698, 6.076, 9.816], [6.405, 4.65, 23.216], [8.992, 2.897, 24.314], [3.742, 9.899, 24.307], [-0.031, 10.276, 16.495], [8.994, 9.897, 24.312], [7.845, 1.15, 24.74], [4.996, 6.398, 22.731], [2.274, 6.399, 22.927], [1.158, 4.65, 23.218], [3.397, 6.512, 20.965], [6.682, 4.463, 20.846], [2.019, 3.043, 20.581], [8.991, 6.396, 24.314], [5.036, 4.653, 24.691], [0.944, 10.513, 14.643], [3.73, 4.362, 20.758], [-0.214, 8.152, 24.68], [6.138, 1.197, 21.173], [1.061, 4.816, 21.025], [1.158, 8.15, 23.211], [4.689, 8.035, 20.962], [7.844, 4.65, 24.742], [0.648, 7.058, 18.379], [-0.215, 4.645, 24.688], [9.255, 2.966, 19.24], [9.322, 8.147, 19.994], [4.715, 10.072, 20.576], [7.755, 4.176, 19.001], [6.416, 5.024, 17.164], [6.407, 8.145, 23.212], [6.186, 9.772, 19.428], [2.271, 2.902, 22.931], [7.016, 9.872, 14.8], [6.161, 2.879, 18.787], [3.695, 1.287, 16.984], [-0.253, 2.892, 22.732], [8.14, 8.328, 14.881], [7.526, 6.396, 22.92], [9.999, 8.296, 15.842], [4.993, 2.908, 22.731], [6.409, 1.15, 23.213], [2.271, 9.9, 22.919], [2.729, 7.874, 17.706], [5.034, 1.151, 24.679], [-0.16, 2.802, 17.409], [5.299, 2.951, 20.579], [7.845, 8.143, 24.74], [3.478, 6.463, 19.001], [7.521, 2.902, 22.926], [2.595, 8.153, 24.738], [1.186, 1.337, 21.09], [3.742, 2.901, 24.317], [7.742, 7.409, 16.551], [1.156, 1.15, 23.213], [8.958, 9.688, 17.762], [2.595, 1.148, 24.738], [0.47, 0.944, 18.068], [-0.256, 9.901, 22.727], [5.036, 8.15, 24.684], [9.283, 7.721, 17.915], [2.506, 0.78, 18.413], [2.594, 4.653, 24.748], [3.744, 6.4, 24.316], [0.017, 6.609, 20.34], [4.994, 9.896, 22.724], [8.56, 3.817, 16.97], [4.46, 8.533, 17.04], [1.611, 7.631, 20.998], [-0.249, 6.395, 22.734], [3.712, 1.653, 20.049], [-0.215, 1.145, 24.686], [7.518, 9.897, 22.93], [3.646, 4.166, 17.076], [6.071, 7.287, 18.705], [1.84, 9.635, 17.054], [8.0, 4.883, 14.726], [3.186, 9.633, 19.319], [9.449, 9.317, 13.293], [9.124, 0.346, 20.382], [6.505, 0.674, 17.284], [8.125, 8.572, 10.941], [7.951, 1.629, 13.734], [7.535, 7.036, 13.326], [1.769, 2.935, 18.653], [0.969, 3.855, 16.232], [0.624, 5.912, 14.932], [3.684, 9.908, 15.08], [8.801, 5.912, 19.012]]}, "run_times": ["melt and quench of 2 cells with the learned potential PET-MAD, 64 runs (160 atoms): 1,939 to 7,159 s each on 4 vCPUs (AMD EPYC, Intel Xeon).", "r²SCAN relaxation, 127 runs (160 atoms): 325 to 2,593 s each on 16 vCPUs (AMD EPYC, Intel Xeon).", "HSE06 single point, 4 runs (160 atoms): 514 to 801 s each on 16 vCPUs (AMD EPYC, Intel Xeon)."]}